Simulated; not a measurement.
{"formula": "HfTi2O6", "space_group": "C2/m", "property": "Seebeck coefficient against doping and temperature", "of": {"carriers": "electrons"}, "method": {"name": "Boltzmann equation at a constant relaxation time, on r²SCAN's bands with spin–orbit coupling", "program": "The DFT code and BoltzTraP2 26.3.1", "known_error": "In our only tests with gaps over 1 eV in r²SCAN, on three oxides and TiCoSb, whose gaps reach 2.2 eV, it fell short of all 14 measured coefficients, typically by a third."}, "notes": ["BoltzTraP2 interpolated the bands from 373 k-points that symmetry leaves distinct, and misses further points near the edges by about 1 meV.", "Each mass is that of one parabolic band with as many electrons and the same conductivity or Seebeck coefficient.", "While one sign of carrier conducts, the coefficient depends on how the relaxation time changes with energy, and not on its length. The second set of values has scattering in proportion to the density of states, which in doped crystals missed measurements by more, nearly always falling short, and sometimes had the wrong sign.", "Doping only moves the Fermi level in the static crystal's bands, which is crude at 10²¹ per cm³. Phonon drag and polarons are left out, and whether the crystal can be so doped or so heated isn't calculated.", "The remaining notes are on the crystal's structure and ground state.", "In a wide-gap oxide of Ti, V, Nb, Ta, Mo or W, the gap in r²SCAN is typically 0 to 15% below the measured edge of absorption, by our tests."], "caution": "Some of these results are doubtful; see the notes after them.", "values": {"net_doping_per_cm3": [1e+18, 1e+19, 1e+20, 1e+21], "seebeck_coefficient_microvolt_per_K": {"300 K": [-589, -392, -210, -84], "600 K": [-703, -505, -311, -137], "900 K": [-761, -563, -366, -181]}, "seebeck_coefficient_with_scattering_by_density_of_states_microvolt_per_K": {"300 K": [-509, -313, -131, -36], "600 K": [-617, -419, -227, -73], "900 K": [-682, -484, -288, -111]}, "seebeck_coefficient_by_axis_microvolt_per_K": {"best conducting": {"300 K": [-595, -399, -216, -90], "600 K": [-713, -515, -321, -147], "900 K": [-770, -572, -375, -188]}, "second": {"300 K": [-584, -387, -204, -78], "600 K": [-689, -491, -296, -118], "900 K": [-738, -540, -343, -153]}, "third": {"300 K": [-562, -365, -179, -45], "600 K": [-682, -485, -293, -160], "900 K": [-824, -626, -434, -285]}}, "conductivity_over_relaxation_time_1e18_per_ohm_m_s": {"300 K": [0.019, 0.19, 1.8, 14], "600 K": [0.015, 0.15, 1.5, 12], "900 K": [0.012, 0.12, 1.2, 10]}, "conductivity_over_relaxation_time_by_axis_1e18_per_ohm_m_s": {"best conducting": {"300 K": [0.03, 0.3, 2.9, 25], "600 K": [0.026, 0.26, 2.5, 22], "900 K": [0.021, 0.21, 2.1, 19]}, "second": {"300 K": [0.023, 0.23, 2.2, 16], "600 K": [0.017, 0.17, 1.7, 13], "900 K": [0.012, 0.12, 1.2, 10]}, "third": {"300 K": [0.0029, 0.029, 0.26, 1.2], "600 K": [0.0018, 0.018, 0.17, 1.1], "900 K": [0.0015, 0.015, 0.15, 1.4]}}, "fermi_level_above_the_conduction_band_bottom_eV": {"300 K": [-0.11, -0.05, 0.02, 0.13], "600 K": [-0.29, -0.17, -0.05, 0.11], "900 K": [-0.5, -0.32, -0.14, 0.06]}, "conductivity_mass_in_electron_masses": {"300 K": [1.5, 1.5, 1.6, 2.0], "600 K": [1.9, 1.9, 1.9, 2.3], "900 K": [2.4, 2.4, 2.4, 2.8]}, "seebeck_mass_in_electron_masses": {"300 K": [2.1, 2.1, 2.2, 2.9], "600 K": [2.5, 2.5, 2.6, 2.7], "900 K": [2.7, 2.7, 2.7, 2.7]}, "highest_power_factor_over_relaxation_time_1e10_W_per_m_K2_s": {"300 K": 11, "600 K": 24, "900 K": 33}, "doping_at_that_power_factor_per_cm3": {"300 K": 6e+20, "600 K": 7e+20, "900 K": 1e+21}, "seebeck_coefficient_at_that_power_factor_microvolt_per_K": {"300 K": -108, "600 K": -161, "900 K": -181}, "gap_of_these_bands_eV": 3.45}, "structure": {"cell": {"a": 9.82, "b": 3.623, "c": 6.628, "beta": 118.74}, "sites": [["Hf", "2a", 0, 0, 0], ["Ti", "4i", 0.1775, 0, 0.6224], ["O", "4i", 0.0216, 0, 0.704], ["O", "4i", 0.2775, 0, 0.3984], ["O", "4i", 0.3585, 0, 0.9076]], "relaxed_in": "r²SCAN", "starting_structure": "a calculated one from the Alexandria database"}, "ground_state": {"method": "r²SCAN", "program": "dft", "energy_above_hull_meV_per_atom": 62, "magnetic_order": "none"}, "notes_on_the_results": {"notes": ["The bands have a gap of 3.45 eV, against a gap of 3.46 eV without spin–orbit coupling.", "Within 0.3 eV of their bottom, the conduction bands have minima at the zone-boundary point k = (1, 0, −0.5) (one valley) and at Γ (one valley, 0.27 eV higher). Here k is in the reciprocal axes of the conventional cell. Valleys with a barrier of under 15 meV between them count as one.", "The values without an axis are for grains of all orientations side by side. In so low a symmetry the axes are the conductivity's principal ones, which are found anew at each doping and temperature. It can conduct under 5% as well along the third as it does at best, so the coefficient there is of little use.", "The highest power factor is sought among the dopings of 10¹⁷ to 10²¹ per cm³ that give the coefficient the carriers' own sign, and leave the Fermi level within 0.5 eV of the gap. At 900 K it is still rising at one of those limits."]}, "run_times": {"this_property": ["r²SCAN+SOC single point with band energies, 2 runs (9 atoms, 108 k-points): 14 s (bands at 116 k-points) and 21 s (bands at 293 k-points) on 16 vCPUs (AMD EPYC).", "BoltzTraP2, band interpolation and Boltzmann transport (9 atoms, 13 bands, 373 irreducible k-points): 12 s on 4 vCPUs (Intel Xeon).", "BoltzTraP2, band interpolation and search for valleys (9 atoms, 13 bands, 373 irreducible k-points): 5 s on 4 vCPUs (Intel Xeon).", "Together these used 10 vCPU-minutes."]}}